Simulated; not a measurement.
{"formula": "Ag14Sn2Se9", "space_group": "P-1", "property": "Bader charges", "method": {"name": "r²SCAN, with Bader's analysis of the density", "program": "our DFT code", "known_error": "In our tests on over 100 crystals, our DFT code's and VASP's mean charges of an element differed by 0.01 e in the median, and by about 0.3 e at most, in perchlorates, where our DFT code's match a calculation with all the electrons."}, "notes": ["Sites are numbered by element in the order of the structure's list, and are given only where an element's atoms differ by 0.05 e or more.", "A Bader charge is not an oxidation state: in a salt it's usually smaller, and in an alloy it also counts how the atoms share the space.", "Our own script averages the atoms' charges, and gives any maximum of the density on a bond between two like atoms of a non-metal or metalloid to those atoms.", "The values leave out spin–orbit coupling.", "The remaining notes are on the crystal's structure and ground state.", "r²SCAN puts Cu's and Ag's filled d levels too high, so such a compound's gap is typically 0.6 to 1.1 eV too narrow, and can close."], "caution": "The crystal's structure or ground state is in some doubt; see the notes after the results.", "values": {"mean_charges_e": {"Ag": 0.28, "Sn": 0.87, "Se": -0.63}, "charges_of_unlike_sites_e": {"Ag1": 0.27, "Ag2": 0.23, "Ag3": 0.35, "Ag4": 0.26, "Ag5": 0.29, "Ag6": 0.26, "Ag7": 0.29, "Se1": -0.61, "Se2": -0.63, "Se3": -0.61, "Se4": -0.66, "Se5": -0.62}, "mean_basin_volumes_Å3": {"Ag": 20.3, "Sn": 25.7, "Se": 27.7}}, "structure": {"cell": {"a": 7.392, "b": 8.522, "c": 10.121, "alpha": 86.96, "beta": 86.26, "gamma": 66.87}, "sites": [["Ag", "2i", 0.0114, 0.6169, 0.592], ["Ag", "2i", 0.0259, 0.8793, 0.7537], ["Ag", "2i", 0.062, 0.6619, 0.0364], ["Ag", "2i", 0.1766, 0.8452, 0.4353], ["Ag", "2i", 0.2956, 0.0207, 0.6425], ["Ag", "2i", 0.3201, 0.0813, 0.0808], ["Ag", "2i", 0.3693, 0.782, 0.904], ["Sn", "2i", 0.3886, 0.3343, 0.6925], ["Se", "1a", 0, 0, 0], ["Se", "2i", 0.0022, 0.3218, 0.6907], ["Se", "2i", 0.3087, 0.0867, 0.348], ["Se", "2i", 0.3221, 0.3631, 0.958], ["Se", "2i", 0.3673, 0.6674, 0.6558]], "relaxed_in": "r²SCAN", "starting_structure": "a calculated one from the Alexandria database"}, "ground_state": {"method": "r²SCAN", "program": "our DFT code", "energy_above_hull_meV_per_atom": 86, "magnetic_order": "none"}, "notes_on_the_results": {"notes": ["The remaining notes are on the crystal's structure and ground state.", "Started from a learned potential's guess instead, DFT relaxes the crystal into another form, with space group P-1 and 23.31 Å³ per atom, which is 6 meV per atom lower, and which the energy above the hull doesn't count."]}, "run_times": {"this_property": ["Our DFT code, r²SCAN single point with Bader charges (25 atoms, 80 k-points): 56 s on 16 vCPUs (Intel Xeon)."]}}